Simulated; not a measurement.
{"kind": "a ferroelectric domain wall's energy and its barrier to moving", "material": "ZnO", "phase": "wurtzite (P6₃mc), whose non-polar parent has flat hexagonal layers. That phase is assumed, and needn't be the stable one, nor switch in practice", "condition": "a bulk crystal strained across its polar axis, by +1% in both directions, with c relaxed, as in a film", "wall": "180° wall on (10-10), the zigzag inversion boundary IDB*", "method": "Plane-wave PAW DFT at 0 K, with no applied field and no zero-point energy, in our DFT code, whose builds are named with the runs below. The main method is r²SCAN+rVV10, on whose forces the structures were relaxed. The periodic cell has 36 sites and two walls, and is 25 Å long. Its first two vectors are the single domain's, and its third was free, under that domain's own stress, so that the energies are enthalpies. The two domains were joined at a plane and relaxed, from 3 starts. The learned potential PET-MAD then relaxed 15 shaken or shifted copies of one wall, and found no other low form that passed our tests. The step is a climbing elastic band of 7 images, on which one wall moves by 2.82 Å to its next like place, everywhere at once. PET-MAD relaxed 4 starting paths, and DFT 1 of them, with steps that the potential proposed. All that was done again in r²SCAN and PBEsol, each from its own relaxed crystal. The values in LDA and HSE06 are single points on the main method's structures, stretched to each one's own lattice, which tend to agree better than separate relaxations would. Our DFT code's energies are on a 4×6×1 k-mesh through Γ, where the relaxations had it shifted, at a cutoff of 540 eV (510 in HSE06). Its search for lower electronic states was on for each of those points, which were closed shells, without spin. A real wall moves far more easily, by small nuclei and with the help of heat.", "numerical_checks": "In a few early wurtzites and PbTiO₃, VASP's wall energies and barriers on the same structures lay within 3% of these. In 19 walls a search three times as wide changed no energy by over 0.1%, and lowered no barrier by over 3.4 mJ/m² (7%). In short cells of 17 wurtzites and PbTiO₃ the RPA's wall energies lay 3 to 14% over r²SCAN's, and its barriers within 9%. In AgI, CuI and CuBr its energies were 25 to 290% higher, and its barriers up to 41%. In nine fluorites its energies lay within 3%, but for the Pbca wall's, which were about 10 mJ/m² (35 to 71%) lower, and its barriers were up to 54% higher. In longer cells GaN's values moved by under 1%, and the energy and barrier of PbTiO₃'s 90° wall by 1.5 and 11%.", "series": ["The 180° wall on (10-10), the zigzag inversion boundary IDB*, in bulk ZnO that is strained across its polar axis, changing the biaxial strain"], "lab_check": "No measured barrier or binding energy was found, nor any directly measured wall energy, so those are unchecked. The main method met five of six marks on walls' structure and gap, which were set beforehand. At GaN's (10-10) wall one domain's Ga layers lie 7.5 pm along c from the other's N layers, against a measured 8 ± 1 (7% less), and the wall expands by 4.7 pm, against 0 ± 4, which is the miss (1.7% of the planes' spacing; Labat et al., doi:10.1021/acsnano.5b03857). That plane is lower than (11-20), as is seen. The gap there is unchanged within 0.4%, where luminescence suggests a fall of 0.55% (arXiv:1607.04036). That met its mark only barely, so small changes of a gap shouldn't be trusted. In GaN with 31% Sc, the steps between facing columns are 2% larger for the metals, and 15% smaller for N, than those imaged in a film that its authors modelled at that share (arXiv:2312.08645).", "wall_energy_mJ_per_m2": {"r²SCAN+rVV10": 171.2, "r²SCAN": 155.9, "PBEsol": 150.5, "LDA": 174.9, "HSE06": 136.5}, "barrier_to_one_step_mJ_per_m2": {"r²SCAN+rVV10": 203.5, "r²SCAN": 201.1, "PBEsol": 199.6, "LDA": 221.1, "HSE06": 201.9}, "agreement": "The methods agree on the sign of the wall's energy, and span 22% of the largest value. The methods agree on the sign of the barrier, and span 10% of the largest value.", "frame": "The wall lies in the xy plane, with the domain A above it and B below, and a step moves it upwards, so that B grows. From the non-polar parent, A's cations are shifted against its anions towards +x, and B's towards −x, and at a 90° wall both towards +z as well. A row is a line of atoms along x.", "in_r²SCAN+rVV10": {"single_domain": {"lattice_Å": {"a": 3.258, "c": 5.139}, "tensile_stress_GPa": {"a": 2.2, "c": 0.0}, "change_of_polarisation_as_the_wall_passes_by_Berry_phases_µC_per_cm2": 161.4}, "expansion_across_the_wall_pm": 6, "offset_of_A's_cation_lattice_from_B's_along_x_and_y_pm": [66, 0], "rows_across_the_wall": {"columns": "element, height above the wall (Å), shift along x (Å) from the middle of its three anions in the basal plane and the two along c", "rows": ["Zn -4.7 -0.589", "Zn -3.8 -0.594", "Zn -1.9 -0.575", "Zn -0.9 -0.446", "Zn 0.9 0.446", "Zn 1.9 0.575", "Zn 3.8 0.594", "Zn 4.7 0.589", "Zn 6.6 0.590"]}, "bonds_and_charges": {"about": "An ion's neighbours are the counter-ions within 1.27 times the mean of its three shortest bonds.", "in_a_domain": {"Zn": {"ions_by_number_of_neighbours": {"4": 2}, "shortest_mean_longest_bond_Å": [1.971, 1.974, 1.98], "least_and_most_Bader_charge": [1.29, 1.29]}, "O": {"least_and_most_Bader_charge": [-1.29, -1.29]}}, "within_2.9_Å_of_the_wall": {"Zn": {"ions_by_number_of_neighbours": {"4": 4}, "shortest_mean_longest_bond_Å": [1.954, 1.973, 2.035], "least_and_most_Bader_charge": [1.29, 1.29]}, "O": {"least_and_most_Bader_charge": [-1.3, -1.29]}}, "the_same_at_the_top_of_the_step": {"Zn": {"ions_by_number_of_neighbours": {"4": 5}, "shortest_mean_longest_bond_Å": [1.928, 1.99, 2.418], "least_and_most_Bader_charge": [1.28, 1.3]}, "O": {"least_and_most_Bader_charge": [-1.3, -1.29]}}}, "step": {"wall's_area_in_the_cell_Å2": 16.7, "images'_energies_meV": [0, 114, 213, 201, 198, 201, 213, 122, 0], "share_of_the_step's_dipole_by_formal_charges": [0.0, 0.16, 0.36, 0.46, 0.5, 0.55, 0.64, 0.83, 1.0], "furthest_move": "Zn, by 0.60 Å", "order": "The cell's 2 moving rows go one after another.", "field_that_would_tilt_every_image_below_the_start_to_first_order_MV_per_cm": 15.0}}, "in_r²SCAN": {"lattice_Å": {"a": 3.268, "c": 5.156}, "tensile_stress_GPa": {"a": 2.2, "c": 0.0}, "change_of_polarisation_as_the_wall_passes_by_Berry_phases_µC_per_cm2": 160.7}, "in_PBEsol": {"lattice_Å": {"a": 3.262, "c": 5.159}, "tensile_stress_GPa": {"a": 2.1, "c": 0.0}, "change_of_polarisation_as_the_wall_passes_by_Berry_phases_µC_per_cm2": 162.2}, "band_edges": {"about": "On the k-mesh, with the potentials lined up in the middles of the domains.", "r²SCAN+rVV10": {"gap_of_a_single_domain_eV": 1.222, "gap_of_the_cell_with_walls_eV": 1.21, "shifts_of_its_valence_and_conduction_edges_eV": [0.03, 0.02]}, "HSE06": {"gap_of_a_single_domain_eV": 2.524, "gap_of_the_cell_with_walls_eV": 2.52, "shifts_of_its_valence_and_conduction_edges_eV": [0.02, 0.02]}}, "structure_in_r²SCAN+rVV10": {"about": "The atoms within 5.5 Å of the plane where the domains were joined, in Å.", "cell": [[5.139, 0.0, 0.0], [0.0, 3.258, 0.0], [0.001, 1.628, 25.514]], "atoms": ["Zn -0.249 1.629 -4.722", "O 2.910 1.630 -4.729", "Zn 2.317 0.000 -3.794", "O 0.340 0.000 -3.784", "Zn -0.240 0.000 -1.893", "O 2.915 0.000 -1.911", "Zn 2.358 1.629 -0.986", "O 0.323 1.629 -0.970", "Zn 0.367 1.629 1.001", "O 2.402 1.629 0.985", "Zn 2.965 3.259 1.908", "O -0.190 3.258 1.925", "Zn 0.409 3.258 3.808", "O 2.386 3.259 3.799", "Zn 2.975 1.629 4.737", "O -0.184 1.629 4.743"]}, "run_times": ["r²SCAN+rVV10 relaxation of the unit cell in our DFT code, with starts or steps proposed by the learned potential PET-MAD, and its Berry phases, 2 runs (4 atoms): 22 s each on 8 vCPUs (AMD EPYC).", "r²SCAN+rVV10 relaxations and elastic bands of a clean wall in our DFT code, with starts or steps proposed by the learned potential PET-MAD (36 atoms): 367 s on 8 vCPUs (AMD EPYC).", "r²SCAN+rVV10 single points in our DFT code, with a search for lower electronic states (36 atoms): 37 s on 8 vCPUs (AMD EPYC).", "LDA relaxation of the unit cell in our DFT code, with starts or steps proposed by the learned potential PET-MAD, and its Berry phases, 2 runs (4 atoms): 22 to 29 s each on 8 vCPUs (AMD EPYC).", "LDA single points in our DFT code, with a search for lower electronic states (36 atoms): 32 s on 8 vCPUs (AMD EPYC).", "HSE06 relaxation of the unit cell in our DFT code, with starts or steps proposed by the learned potential PET-MAD, 2 runs (4 atoms): 25 to 34 s each on 8 vCPUs (AMD EPYC).", "HSE06 single points in our DFT code, with a search for lower electronic states (36 atoms): 24 s on one H200.", "r²SCAN relaxation of the unit cell in our DFT code, with starts or steps proposed by the learned potential PET-MAD, and its Berry phases, 2 runs (4 atoms): 21 to 23 s each on 8 vCPUs (AMD EPYC).", "r²SCAN relaxations and elastic bands of a clean wall in our DFT code, with starts or steps proposed by the learned potential PET-MAD (36 atoms): 336 s on 8 vCPUs (AMD EPYC).", "r²SCAN single points in our DFT code, with a search for lower electronic states (36 atoms): 33 s on 8 vCPUs (AMD EPYC).", "PBEsol relaxation of the unit cell in our DFT code, with starts or steps proposed by the learned potential PET-MAD, and its Berry phases, 2 runs (4 atoms): 19 to 26 s each on 8 vCPUs (AMD EPYC).", "PBEsol relaxations and elastic bands of a clean wall in our DFT code, with starts or steps proposed by the learned potential PET-MAD (36 atoms): 208 s on 8 vCPUs (AMD EPYC).", "PBEsol single points in our DFT code, with a search for lower electronic states (36 atoms): 35 s on 8 vCPUs (AMD EPYC)."]}